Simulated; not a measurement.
{"series": "Guests put into the same voids of amorphous W₃₆Si₁₄N₅₀, in which only the guest changes", "guest": "Hf", "host": "amorphous W₃₆Si₁₄N₅₀", "what": "One extra Hf atom, put in turn into each cell's roomiest void and the roomiest that lies 4.5 Å or more from that, and the lowest way that was found out of the place in which it comes to rest. That can be the site of a host atom, which it has pushed away. These are single hops, often uphill or with neighbours moving too, and not a path across the film.", "method": "Plane-wave PAW DFT in our DFT code, in neutral cells at the host's own lattice, with a Gaussian smearing of 0.1 eV and no vibrational terms. r²SCAN relaxed the atoms to about 0.025 eV/Å, and ran climbing-image elastic bands to 0.06, at the one k-point (¼, ¼, ¼) and without the program's default test that a top has only one unstable direction. Its energies are single points with a search for lower electronic states, on a shifted 2×2×2 mesh, with a smooth cutoff centred on 510 eV, and are extrapolated to no smearing. PBEsol and RPBE have the same structures, scaled to the host's volume in that functional, with no relaxation or search of their own, so a very low barrier can come out negative. They start from r²SCAN's state, or for a foreign guest from V to Ni afresh, with a moment on it.", "search": "The learned potential PET-MAD-S 1.6 let the guest fall, up to six times, to any lower state that it found within 2 Å or behind a barrier under 0.3 eV. It then pulled it in up to 16 directions until it rested in a well 2 Å or more away, and relaxed up to six of those paths. r²SCAN ran up to four of the lowest. From r²SCAN's start, another learned potential then made bands to up to 32 points around the guest, and r²SCAN ran up to three of the lowest. Where r²SCAN met a lower start, both searches proposed again from there, for up to six rounds in all. r²SCAN's lowest band from the last start that moves the guest 1.8 Å or more is given, with any that ends in a well preferred. In 2 of the voids a like guest's result pointed to a much lower path or site, so its path, or its whole structure with this guest in its place, was tried too, with more rounds from any lower start. ", "definitions": "The solution energy is the cell's with the guest, less the host's and that of an atom of the guest's element. Where the host relaxed to a lower state once the guest was taken out, that state is the reference (host_settled_by_eV). The barrier is the path's top over its start, and the top over the element is the sum of those two. Any settling of the glass along the path counts in its top and end. Where the guest's resting place includes the chief moves of a still lower state, which the same cell reached once a guest was taken out in another run, that one is the reference (host_settled_in_another_run_by_eV). An element's reference is its crystal, relaxed in each functional: hexagonal close-packed Hf. A rate is (kT/h) exp(−barrier/kT), with that prefactor assumed, for a guest that is already at the start. It ignores the hop back, and so is no rate of diffusion. Neighbours lie within 0.45 Å of the sum of the two covalent radii. Charges and volumes are Bader's, and are null where the program warned of unstable basins at or beside the guest, and for Be, whose charges proved erratic. Moments are Hirshfeld's, and in a host that is otherwise no magnet a small one on the cell alone may be an artefact. atoms_near lists those within 3.6 Å of the guest, by their x, y and z from it in Å. band is at the one k-point, and gives each image's distance of the guest from its start in Å, and its energy in eV. Of the other bands, an unfinished one was usually stopped as too high, so its top is no saddle, and one to no well ends under 0.05 eV below its top. band's_warnings are the program's own codes. estimated_change_at_a_relaxed_volume_eV comes from the pressures and the bulk modulus, and isn't included in any value.", "lab_check": "This missed its check. It rests on three loose measurements of Cu's activation energy, with a mark of 25% on average. The last probably includes the energy of solution, and our mean top over the element is 58% under it. We found no value that we could use for amorphous Ta–N, Ta–Si–N, Ti–Si–N, W–N or a carbide. In 32 scored cases in metallic glasses the same barrier was on average 53% off, and too low in all. So these single hops' barriers and rates shouldn't be taken for those of long-range diffusion. No solution energy was checked.", "known_errors": "Sites differ, so in nitrides and carbides a case's mean solution energy has a standard error of about 0.24 eV (34% of its typical size), and its mean barrier one of 0.23 eV (18%). In other hosts those are 0.16 eV (26%) and 0.18 eV (16%). A missed path leaves a barrier too high, and a missed site leaves a solution energy too high and usually its barrier too low. A settling of the glass that no run exposed counts as binding, and leaves a solution energy too low. The later rounds of the search lowered the first round's top by over 0.1 eV in 161 of 791 voids. In 5% of hops the motion across the top is chiefly the host's, so the barrier of the guest's own step may differ. In 15 cases, a search twice as hard from another seed moved 90 solution energies by a mean of 0.24 eV (31% of their mean size): 22 down and 14 up by over 0.1 eV, and at worst by 2.0. It moved 88 barriers by a mean of 0.29 eV (22% of their mean size): 22 down and 24 up by over 0.1 eV, and at worst by 2.5. It moved those 15 cases' mean barriers by a mean of 0.16 eV (12% of their mean size). Going from the one k-point to the mesh moved 1309 barriers of voids and vacancies by a mean of 0.05 eV (5% of their mean size), and a 3×3×3 mesh then moved 16 voids' barriers by a mean of 0.02 eV (1% of their mean size). VASP's r²SCAN, on the same structures, differed from 23 barriers by a mean of 0.005 eV (0.5% of their mean size). The test of a top's order left 13 voids' barriers unchanged, 12 of them in metallic glasses. Three more, in trial cells of nitrides, gave no comparison, as the repeat found a lower start. No larger cell was tried.", "the_host": {"cells": "3 periodic cells with no surface, chosen from four or five for a low energy and no strong Bragg peak, though so small a cell can be partly ordered or demixed. Learned potentials quenched them from the melt (NEP89, under 1 GPa, at about 100 K/ps; PET-MAD-S 1.6 at about 200 K/ps), with springs to keep hot anions from pairing. The learned PET-MAD-S 1.6 annealed each briefly and kept whichever of 410 or more local disturbances, swaps of unlike atoms among them, lowered it, and r²SCAN relaxed it to about zero stress. Such a glass can still settle further, and a deposited film can be more porous, less pure or crystalline.", "atoms_in_a_cell": {"N": 56, "Si": 16, "W": 40}, "in_r²SCAN_without_spin": {"density_g_cm3": 10.64, "one_cell's_rough_bulk_modulus_GPa": 210, "states_at_the_Fermi_level_per_eV_and_atom": 0.23}}, "over_the_voids": {"solution_energy_eV": {"count": 6, "mean": {"r²SCAN": -2.79, "PBEsol": -2.74, "RPBE": -2.08}, "r²SCAN's_range": [-4.03, -1.06], "r²SCAN's_standard_error": 0.45, "methods'_agreement_beyond_0.05_eV": {"on_each_member's_sign": {"agree": 6, "disagree": 0}, "on_each_pair's_order": {"agree": 14, "disagree": 0, "too_close_to_tell": 1}}}, "barrier_eV": {"count": 6, "mean": {"r²SCAN": 1.96, "PBEsol": 1.96, "RPBE": 1.86}, "r²SCAN's_range": [0.84, 2.94], "r²SCAN's_standard_error": 0.36, "methods'_agreement_beyond_0.05_eV": {"on_each_member's_sign": {"agree": 6, "disagree": 0}, "on_each_pair's_order": {"agree": 14, "disagree": 1}}}, "top_over_the_element_eV": {"count": 6, "mean": {"r²SCAN": -0.83, "PBEsol": -0.78, "RPBE": -0.22}, "r²SCAN's_range": [-3.19, 0.99], "r²SCAN's_standard_error": 0.56, "methods'_agreement_beyond_0.05_eV": {"on_each_member's_sign": {"agree": 5, "disagree": 1}, "on_each_pair's_order": {"agree": 13, "disagree": 0, "too_close_to_tell": 2}}}}, "voids": [{"cell": 1, "solution_energy_eV": {"r²SCAN": -2.84, "PBEsol": -2.62, "RPBE": -2.14}, "end_over_start_eV": {"r²SCAN": 2.32, "PBEsol": 2.0, "RPBE": 2.09}, "log10_of_the_hop's_rate_per_s": {"100 °C": {"r²SCAN": -19.9, "PBEsol": -17.6, "RPBE": -15.2, "spread": 4.7}, "400 °C": {"r²SCAN": -5.0, "PBEsol": -3.7, "RPBE": -2.4, "spread": 2.6}}, "in_r²SCAN": {"start's_distance_from_the_void_Å": 2.7, "at_the_start": {"neighbours": {"N": {"count": 6, "shortest_Å": 2.1, "mean_Å": 2.25}, "W": {"count": 6, "shortest_Å": 3.15, "mean_Å": 3.38}}, "charge_e": 2.45, "volume_Å³": 12.1, "moment_μB": 0.0}, "host_atoms_displaced_over_1_Å_at_the_start": {}, "rise_in_the_cell's_pressure_on_insertion_GPa": 0.13, "estimated_change_at_a_relaxed_volume_eV": {"solution_energy": 0.0, "barrier": -0.09}, "at_the_top": {"neighbours": {"N": {"count": 6, "shortest_Å": 2.14, "mean_Å": 2.37}, "Si": {"count": 3, "shortest_Å": 2.85, "mean_Å": 3.02}, "W": {"count": 6, "shortest_Å": 2.64, "mean_Å": 3.26}}, "charge_e": 2.18, "volume_Å³": 12.8, "moment_μB": 0.0}, "moving_most_across_the_top": "the guest", "at_the_end": {"neighbours": {"N": {"count": 6, "shortest_Å": 2.08, "mean_Å": 2.34}, "Si": {"count": 3, "shortest_Å": 2.78, "mean_Å": 3.03}, "W": {"count": 4, "shortest_Å": 2.64, "mean_Å": 2.89}}, "charge_e": 2.04, "volume_Å³": 13.0, "moment_μB": 0.0}, "jump_Å": 2.48, "neighbours_left_behind": 8, "other_atoms_that_moved_over_1_Å": [], "band": [[0.0, 0.0], [0.0, 0.14], [0.2, 0.34], [0.2, 0.32], [0.5, 0.34], [1.1, 0.96], [1.5, 1.81], [2.1, 2.58], [2.3, 2.56], [2.5, 2.42]], "other_bands'_tops_eV": ["1.86 (to no well)", "2.76 (unfinished)", "3.25 (unfinished)"], "proposed_paths_that_gave_no_band": 2, "moved_with_spin": false, "rise_in_the_cell's_pressure_from_start_to_top_GPa": 2.1}}, {"cell": 1, "solution_energy_eV": {"r²SCAN": -1.06, "PBEsol": -1.26, "RPBE": -0.48}, "barrier_eV": {"r²SCAN": 2.05, "PBEsol": 1.92, "RPBE": 1.75}, "top_over_the_element_eV": {"r²SCAN": 0.99, "PBEsol": 0.66, "RPBE": 1.27}, "end_over_start_eV": {"r²SCAN": 0.03, "PBEsol": 0.01, "RPBE": -0.1}, "log10_of_the_hop's_rate_per_s": {"100 °C": {"r²SCAN": -14.8, "PBEsol": -13.0, "RPBE": -10.7, "spread": 4.1}, "400 °C": {"r²SCAN": -2.2, "PBEsol": -1.2, "RPBE": 0.1, "spread": 2.3}}, "in_r²SCAN": {"start's_distance_from_the_void_Å": 0.1, "at_the_start": {"neighbours": {"N": {"count": 5, "shortest_Å": 2.03, "mean_Å": 2.21}, "Si": {"count": 3, "shortest_Å": 2.97, "mean_Å": 3.08}, "W": {"count": 4, "shortest_Å": 2.83, "mean_Å": 3.08}}, "charge_e": 2.12, "volume_Å³": 11.9, "moment_μB": 0.0}, "host_atoms_displaced_over_1_Å_at_the_start": {}, "rise_in_the_cell's_pressure_on_insertion_GPa": 0.84, "estimated_change_at_a_relaxed_volume_eV": {"solution_energy": -0.01, "barrier": -0.04}, "at_the_top": {"neighbours": {"N": {"count": 5, "shortest_Å": 2.09, "mean_Å": 2.29}, "Si": {"count": 5, "shortest_Å": 2.67, "mean_Å": 3.0}, "W": {"count": 2, "shortest_Å": 2.76, "mean_Å": 3.26}}, "charge_e": 2.23, "volume_Å³": 12.5, "moment_μB": 0.0}, "moving_most_across_the_top": "the guest", "at_the_end": {"neighbours": {"N": {"count": 7, "shortest_Å": 2.11, "mean_Å": 2.29}, "Si": {"count": 4, "shortest_Å": 2.62, "mean_Å": 2.81}, "W": {"count": 4, "shortest_Å": 2.93, "mean_Å": 3.25}}, "charge_e": 2.28, "volume_Å³": 10.6, "moment_μB": 0.0}, "jump_Å": 3.22, "neighbours_left_behind": 9, "other_atoms_that_moved_over_1_Å": [], "band": [[0.0, 0.0], [0.3, 0.37], [0.7, 0.4], [0.8, 0.47], [1.2, 1.03], [1.8, 2.02], [2.3, 1.45], [2.8, 0.65], [3.2, 0.11], [3.2, -0.01]], "other_bands'_tops_eV": ["2.02", "2.02", "2.61 (unfinished)", "2.70 (unfinished)"], "moved_with_spin": false, "rise_in_the_cell's_pressure_from_start_to_top_GPa": 0.77}}, {"cell": 2, "solution_energy_eV": {"r²SCAN": -2.03, "PBEsol": -2.02, "RPBE": -1.35}, "barrier_eV": {"r²SCAN": 0.94, "PBEsol": 1.0, "RPBE": 0.9}, "top_over_the_element_eV": {"r²SCAN": -1.09, "PBEsol": -1.03, "RPBE": -0.45}, "end_over_start_eV": {"r²SCAN": -0.65, "PBEsol": -0.68, "RPBE": -0.63}, "log10_of_the_hop's_rate_per_s": {"100 °C": {"r²SCAN": 0.2, "PBEsol": -0.6, "RPBE": 0.8, "spread": 1.4}, "400 °C": {"r²SCAN": 6.1, "PBEsol": 5.7, "RPBE": 6.4, "spread": 0.7}}, "host_settled_by_eV": {"r²SCAN": 0.11}, "in_r²SCAN": {"start's_distance_from_the_void_Å": 0.6, "at_the_start": {"neighbours": {"N": {"count": 6, "shortest_Å": 2.17, "mean_Å": 2.31}, "Si": {"count": 3, "shortest_Å": 2.8, "mean_Å": 2.84}, "W": {"count": 4, "shortest_Å": 2.8, "mean_Å": 3.32}}, "charge_e": 2.18, "volume_Å³": 12.3, "moment_μB": 0.0, "atoms_near": "N 1.63 -0.06 -1.43; N -0.07 2.19 0.42; N -0.93 -1.38 -1.64; N -2.09 0.83 -0.71; N 0.73 -2.24 0.13; N -1.31 -0.84 1.79; W -1.44 -2.38 0.26; Si -1.77 0.00 -2.17; Si -1.81 2.19 0.27; Si 1.88 -1.81 -1.18; W 0.63 -1.94 2.12; Si 0.82 3.19 -0.69; N -0.80 1.01 -3.19; Si -2.61 0.27 2.37; N -2.30 1.93 1.91"}, "host_atoms_displaced_over_1_Å_at_the_start": {}, "rise_in_the_cell's_pressure_on_insertion_GPa": 0.51, "estimated_change_at_a_relaxed_volume_eV": {"solution_energy": -0.01, "barrier": 0.01}, "at_the_top": {"neighbours": {"N": {"count": 5, "shortest_Å": 2.16, "mean_Å": 2.31}, "Si": {"count": 2, "shortest_Å": 3.08, "mean_Å": 3.1}, "W": {"count": 5, "shortest_Å": 2.91, "mean_Å": 3.21}}, "charge_e": 2.1, "volume_Å³": 13.2, "moment_μB": 0.0}, "moving_most_across_the_top": "the guest", "at_the_end": {"neighbours": {"N": {"count": 5, "shortest_Å": 2.13, "mean_Å": 2.25}, "Si": {"count": 2, "shortest_Å": 2.88, "mean_Å": 2.88}, "W": {"count": 7, "shortest_Å": 2.9, "mean_Å": 3.23}}, "charge_e": 2.08, "volume_Å³": 13.5, "moment_μB": 0.0, "cell's_moment_μB": 0.4}, "jump_Å": 2.48, "neighbours_left_behind": 8, "other_atoms_that_moved_over_1_Å": [], "band": [[0.0, 0.0], [0.3, 0.19], [0.7, 0.49], [0.9, 0.78], [1.1, 0.9], [1.3, 0.6], [1.5, 0.19], [1.8, 0.15], [2.3, 0.62], [2.5, -0.07], [2.5, -0.72]], "other_bands'_tops_eV": ["1.06", "1.06", "1.25 (unfinished)", "1.34 (unfinished)"], "moved_with_spin": false, "rise_in_the_cell's_pressure_from_start_to_top_GPa": -0.36}}, {"cell": 2, "solution_energy_eV": {"r²SCAN": -2.97, "PBEsol": -3.21, "RPBE": -2.35}, "barrier_eV": {"r²SCAN": 2.55, "PBEsol": 3.07, "RPBE": 3.01}, "top_over_the_element_eV": {"r²SCAN": -0.41, "PBEsol": -0.14, "RPBE": 0.67}, "end_over_start_eV": {"r²SCAN": 2.18, "PBEsol": 2.22, "RPBE": 2.4}, "log10_of_the_hop's_rate_per_s": {"100 °C": {"r²SCAN": -21.6, "PBEsol": -28.5, "RPBE": -27.8, "spread": 6.9}, "400 °C": {"r²SCAN": -6.0, "PBEsol": -9.8, "RPBE": -9.4, "spread": 3.8}}, "host_settled_by_eV": {"r²SCAN": 0.07}, "in_r²SCAN": {"start's_distance_from_the_void_Å": 1.1, "at_the_start": {"neighbours": {"N": {"count": 5, "shortest_Å": 2.11, "mean_Å": 2.27}, "Si": {"count": 1, "shortest_Å": 2.79, "mean_Å": 2.79}, "W": {"count": 9, "shortest_Å": 2.98, "mean_Å": 3.26}}, "charge_e": 2.1, "volume_Å³": 12.0, "moment_μB": 0.0, "atoms_near": "N 0.46 0.62 1.97; N -1.82 0.08 -1.08; N 0.26 -1.74 -1.39; N 2.22 -0.15 -0.31; N -1.73 -1.13 1.59; Si 0.23 2.78 0.17; W 0.08 -1.27 2.69; W 2.57 1.60 0.45; W -1.91 -1.70 -1.70; W -1.95 2.12 -1.07; N 0.81 0.80 -2.90; W 2.23 -2.06 -0.91; W -3.06 0.41 1.11; W -1.24 1.58 2.75; N -1.71 -2.99 -0.24; W 0.38 -1.10 -3.37"}, "host_atoms_displaced_over_1_Å_at_the_start": {}, "rise_in_the_cell's_pressure_on_insertion_GPa": 0.19, "estimated_change_at_a_relaxed_volume_eV": {"solution_energy": 0.0, "barrier": 0.01}, "at_the_top": {"neighbours": {"N": {"count": 5, "shortest_Å": 1.95, "mean_Å": 2.24}, "Si": {"count": 2, "shortest_Å": 3.03, "mean_Å": 3.05}, "W": {"count": 8, "shortest_Å": 2.95, "mean_Å": 3.29}}, "charge_e": 2.19, "volume_Å³": 11.8, "moment_μB": 0.0, "cell's_moment_μB": 0.4}, "moving_most_across_the_top": "W, 3.5 Å from the guest", "at_the_end": {"neighbours": {"N": {"count": 5, "shortest_Å": 2.0, "mean_Å": 2.13}, "Si": {"count": 1, "shortest_Å": 3.15, "mean_Å": 3.15}, "W": {"count": 7, "shortest_Å": 2.84, "mean_Å": 3.16}}, "charge_e": 2.21, "volume_Å³": 11.2, "moment_μB": 0.0}, "jump_Å": 2.01, "neighbours_left_behind": 7, "other_atoms_that_moved_over_1_Å": ["W 2.0", "N 1.5", "N 1.1"], "band": [[0.0, 0.0], [0.1, 0.32], [0.3, 0.95], [1.0, 1.07], [1.2, 2.53], [1.5, 2.33], [2.0, 2.16]], "other_bands'_tops_eV": ["3.15", "3.37", "3.37 (unfinished)", "3.70 (unfinished)", "4.07 (unfinished)"], "moved_with_spin": false, "rise_in_the_cell's_pressure_from_start_to_top_GPa": -0.55}}, {"cell": 3, "solution_energy_eV": {"r²SCAN": -4.03, "PBEsol": -3.76, "RPBE": -3.1}, "barrier_eV": {"r²SCAN": 0.84, "PBEsol": 0.78, "RPBE": 0.75}, "top_over_the_element_eV": {"r²SCAN": -3.19, "PBEsol": -2.97, "RPBE": -2.35}, "end_over_start_eV": {"r²SCAN": 0.49, "PBEsol": 0.35, "RPBE": 0.33}, "log10_of_the_hop's_rate_per_s": {"100 °C": {"r²SCAN": 1.5, "PBEsol": 2.3, "RPBE": 2.8, "spread": 1.3}, "400 °C": {"r²SCAN": 6.8, "PBEsol": 7.3, "RPBE": 7.5, "spread": 0.7}}, "host_settled_in_another_run_by_eV": {"r²SCAN": 0.28}, "in_r²SCAN": {"start's_distance_from_the_void_Å": 0.5, "at_the_start": {"neighbours": {"N": {"count": 5, "shortest_Å": 2.04, "mean_Å": 2.22}, "Si": {"count": 1, "shortest_Å": 3.16, "mean_Å": 3.16}, "W": {"count": 8, "shortest_Å": 3.05, "mean_Å": 3.43}}, "charge_e": 2.34, "volume_Å³": 12.3, "moment_μB": 0.0}, "host_atoms_displaced_over_1_Å_at_the_start": {}, "rise_in_the_cell's_pressure_on_insertion_GPa": 0.06, "estimated_change_at_a_relaxed_volume_eV": {"solution_energy": 0.0, "barrier": -0.01}, "at_the_top": {"neighbours": {"N": {"count": 6, "shortest_Å": 2.05, "mean_Å": 2.29}, "W": {"count": 8, "shortest_Å": 3.02, "mean_Å": 3.41}}, "charge_e": 2.39, "volume_Å³": 11.9, "moment_μB": 0.0, "atoms_near": "N 0.38 1.77 -0.96; N -2.02 0.20 0.53; N 0.63 -1.61 1.37; N 1.89 -0.70 -0.97; N -0.87 -1.38 -1.59; N 1.93 0.20 2.11; W -2.53 -1.59 -0.44; W 2.70 -1.13 0.87; W 0.74 -1.03 -2.82; W -1.19 3.12 -0.45; N -0.69 3.06 1.52"}, "moving_most_across_the_top": "N, 2.9 Å from the guest", "at_the_end": {"neighbours": {"N": {"count": 5, "shortest_Å": 2.02, "mean_Å": 2.17}, "W": {"count": 9, "shortest_Å": 2.95, "mean_Å": 3.38}}, "charge_e": 2.29, "volume_Å³": 12.1, "moment_μB": 0.0}, "jump_Å": 2.03, "neighbours_left_behind": 8, "other_atoms_that_moved_over_1_Å": ["N 1.5"], "band": [[0.0, 0.0], [0.1, -0.05], [0.4, 0.44], [1.1, 0.25], [1.2, 0.15], [1.2, 0.31], [1.2, 0.29], [1.5, 0.37], [1.5, 0.46], [1.8, 0.83], [2.0, 0.53]], "band's_warnings": ["neb_end_point"], "other_bands'_tops_eV": ["3.00", "3.02", "3.13", "3.14"], "moved_with_spin": false, "rise_in_the_cell's_pressure_from_start_to_top_GPa": 0.52}}, {"cell": 3, "solution_energy_eV": {"r²SCAN": -3.8, "PBEsol": -3.59, "RPBE": -3.09}, "barrier_eV": {"r²SCAN": 2.94, "PBEsol": 2.73, "RPBE": 2.67}, "top_over_the_element_eV": {"r²SCAN": -0.85, "PBEsol": -0.86, "RPBE": -0.42}, "end_over_start_eV": {"r²SCAN": 2.68, "PBEsol": 2.63, "RPBE": 2.37}, "log10_of_the_hop's_rate_per_s": {"100 °C": {"r²SCAN": -26.8, "PBEsol": -24.0, "RPBE": -23.2, "spread": 3.6}, "400 °C": {"r²SCAN": -8.9, "PBEsol": -7.3, "RPBE": -6.8, "spread": 2.1}}, "host_settled_in_another_run_by_eV": {"r²SCAN": 0.83}, "in_r²SCAN": {"start's_distance_from_the_void_Å": 3.0, "at_the_start": {"neighbours": {"N": {"count": 5, "shortest_Å": 2.05, "mean_Å": 2.18}, "Si": {"count": 2, "shortest_Å": 2.85, "mean_Å": 2.87}, "W": {"count": 7, "shortest_Å": 2.84, "mean_Å": 3.34}}, "charge_e": 2.28, "volume_Å³": 11.2, "moment_μB": 0.0, "atoms_near": "N 1.74 0.26 1.05; N 0.65 0.04 -1.99; N -0.60 -2.06 -0.43; N -1.11 1.93 -0.11; N -0.36 -0.95 2.12; W -1.28 -0.94 -2.35; W -2.75 0.67 -0.21; Si 1.20 -0.33 2.57; Si -1.87 -0.15 2.18; W -2.70 -1.86 -0.07; W 0.26 3.36 -0.03; Si 0.33 -3.09 -1.43; N 2.83 1.78 -0.86; N -1.46 1.44 2.80; W -0.92 -3.00 1.67"}, "host_atoms_displaced_over_1_Å_at_the_start": {"W": 3}, "rise_in_the_cell's_pressure_on_insertion_GPa": 0.0, "estimated_change_at_a_relaxed_volume_eV": {"solution_energy": 0.0, "barrier": -0.03}, "at_the_top": {"neighbours": {"N": {"count": 5, "shortest_Å": 2.08, "mean_Å": 2.18}, "Si": {"count": 2, "shortest_Å": 2.63, "mean_Å": 2.64}, "W": {"count": 5, "shortest_Å": 2.81, "mean_Å": 3.21}}, "charge_e": 2.23, "volume_Å³": 11.5, "moment_μB": 0.0, "atoms_near": "N 1.83 -1.00 0.06; N -1.20 1.12 -1.31; N 0.73 1.86 0.73; N -1.41 0.31 1.62; N -0.28 -2.02 1.29; Si 1.35 -1.57 1.62; Si -1.90 -1.46 1.15; W 0.33 2.48 -1.29; N 1.28 -0.14 2.65; W -2.68 -0.30 -1.20; W -0.31 1.91 2.60; N 0.67 -0.91 -3.06; W 3.37 0.13 -0.08; N 2.86 0.65 -1.88"}, "moving_most_across_the_top": "the guest", "at_the_end": {"neighbours": {"N": {"count": 6, "shortest_Å": 2.08, "mean_Å": 2.25}, "Si": {"count": 2, "shortest_Å": 2.58, "mean_Å": 2.74}, "W": {"count": 6, "shortest_Å": 2.89, "mean_Å": 3.18}}, "charge_e": 2.27, "volume_Å³": 11.3, "moment_μB": 0.0}, "jump_Å": 2.06, "neighbours_left_behind": 6, "other_atoms_that_moved_over_1_Å": ["N 1.3"], "band": [[0.0, 0.0], [0.2, 0.61], [0.8, 2.4], [1.5, 2.91], [1.6, 2.54], [1.7, 2.43], [1.8, 2.81], [1.8, 2.81], [1.7, 2.37], [2.0, 2.4], [2.1, 2.64]], "band's_warnings": ["neb_end_point"], "other_bands'_tops_eV": ["5.05", "5.31", "3.65 (to no well)", "5.32 (unfinished)", "5.35 (unfinished)", "5.64 (unfinished)"], "proposed_paths_that_gave_no_band": 1, "moved_with_spin": false, "rise_in_the_cell's_pressure_from_start_to_top_GPa": 0.73}}], "run_times": ["a search for paths on the learned potential PET-MAD-S 1.6 (113 atoms): 4,827 s on 16 vCPUs (AMD EPYC).", "r²SCAN relaxations and elastic bands in our DFT code, for a guest in a void, 21 runs (113 atoms): 37 to 184 s each on one H100.", "searches for saddles and their ends with a learned potential, and not DFT, 8 runs (113 atoms): 59 to 187 s each on one shared H100.", "searches for lower electronic states, and single points in r²SCAN, PBEsol and RPBE, in our DFT code, 9 runs (112 to 113 atoms): 28 to 98 s each on one H100.", "a search for paths on the learned potential PET-MAD-S 1.6, 4 runs (113 atoms): 1,645 to 2,816 s each on 4 vCPUs (AMD EPYC, Intel Xeon).", "r²SCAN relaxation of an element's crystal in our DFT code (2 atoms): 15 s on 8 vCPUs (AMD EPYC).", "PBEsol relaxation of an element's crystal in our DFT code (2 atoms): 10 s on 8 vCPUs (AMD EPYC).", "RPBE relaxation of an element's crystal in our DFT code (2 atoms): 11 s on 8 vCPUs (AMD EPYC).", "searches for lower electronic states, and single points in r²SCAN, PBEsol and RPBE, in our DFT code, 2 runs (112 atoms): 36 to 47 s each on one H200."]}